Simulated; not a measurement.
{"formula": "CuGaSe2", "space_group": "I-42d", "property": "the electronic and static permittivities, Born charges and optical vibrations at Γ", "method": {"name": "the dielectric response, starting from the crystal as relaxed in LDA", "program": "our DFT code", "as_run": ["Our DFT code calculated the response to a field and the vibrations at Γ by perturbation theory in LDA, for the relaxed crystal. The k-mesh may be coarse for the vibrations. It wasn't refined further, since a small error in their forces would change the static permittivity by under 4%."], "in_general": "Perturbation theory gives the electronic permittivity and, except in most magnets, the Born charges. Where it can't take the ground state's functional, another stands in. Harmonic vibrations give the ions' part. Against measurements, r²SCAN's electronic permittivity was typically 5% off (HSE06's 2%), at worst 31% high or 66% low, and the top frequency 3%. Across 120 crystals, r²SCAN's static permittivity was typically 4% off below 20, and 21% above. Our DFT code gives the electrons' response and force constants. A repeat uses VASP. Our own scripts take slopes where runs give only forces or Berry phases, impose symmetry and sum rules, find the modes, and apply Gonze and Lee's formulas.", "caveats": ["In our tests r²SCAN's ε∞ was 7% above measurement in GaAs, but 29% in Cu₂O, whose band edge has d states."]}, "notes": ["Our DFT code calculated the response to a field and the vibrations at Γ by perturbation theory in LDA, for the relaxed crystal. The k-mesh may be coarse for the vibrations. It wasn't refined further, since a small error in their forces would change the static permittivity by under 4%."], "caution": "Some of these results are doubtful; see the notes after them.", "structure": {"cell": {"a": 5.508, "c": 10.959}, "sites": [["Cu", "4a", 0, 0, 0], ["Ga", "4b", 0, 0, 0.5], ["Se", "8d", 0.2409, 0.25, 0.125]], "relaxed_in": "LDA", "starting_structure": "a measured one from the Crystallography Open Database"}, "values": {"electronic_permittivity": null, "static_permittivity": null, "refractive_index": null, "birefringence": null, "lowest_optical_vibration_at_Γ_in_cm⁻¹": null, "highest_vibration_at_Γ_without_the_longitudinal_shift_in_cm⁻¹": null, "highest_vibration_at_Γ_with_the_longitudinal_shift_in_cm⁻¹": null}, "notes_on_the_results": {"notes": ["This tool's values are printed only as calculated, and are too unsure to count as results. In LDA the least direct gap is only 0.17 eV, which is under the limit that we set for relying on the response to a field. The response to a field didn't converge with the k-points. Our DFT code puts the error of ε∞ at 12.", "Electronic permittivity ε∞, with the ions held: 12.48 in the plane of a and b and 12.39 along c, with a mean of 12.45. Well below the gap and above the vibrations, the mean gives a refractive index of 3.528, and the birefringence is 0.012, with the lower index for a field along c. In LDA, whose gaps are usually too narrow, the least direct gap is only 0.17 eV, so the index and the figures that follow from it may be too large. In our tests r²SCAN's ε∞ was 7% above measurement in GaAs, but 29% in Cu₂O, whose band edge has d states.", "Born charges in e, as means over directions: Cu +0.83, Ga +2.63, Se −1.73 (principal values −2.64, −1.43 and −1.13).", "Static permittivity, with the ions free and the cell held: 14.4 in the plane of a and b and 15.1 along c, with a mean of 14.6. Of the 2.18 that the ions add to the mean, 0.56 comes from the vibration at 246 cm⁻¹ (kinetic energy 56% Ga and 42% Se), 0.49 from that at 241 cm⁻¹ (54% Se and 46% Ga) and 0.45 from that at 245 cm⁻¹ (61% Se and 38% Ga). The lowest vibration that adds 0.1 or more is at 212 cm⁻¹ (51% Se and 41% Cu), and adds 0.37. The polar vibrations' mean frequency, weighted by what each adds and taken over inverse squares, is 234 cm⁻¹. That leaves out those under 212 cm⁻¹, which together add only 0.08.", "Optical vibrations at Γ, without the longitudinal shift, in cm⁻¹: 67* (×2), 85*, 94* (×2), 95, 170* (×2), 187, 188, 190, 204, 212*, 214* (×2), 241* (×2), 245*, 246* (×2), 251. Those marked * are infrared-active. The lowest one's kinetic energy is 47% Cu, 41% Se and 12% Ga, and the highest one's 49% Ga and 49% Se. With the field that a long polar wave brings, the highest frequency in any direction is 261 cm⁻¹, and that vibration's kinetic energy is 54% Se and 46% Ga."], "on_the_method": {"caveats": ["This tool's values are printed only as calculated, and are too unsure to count as results.", "In LDA, whose gaps are usually too narrow, the least direct gap is only 0.17 eV, so the index and the figures that follow from it may be too large."]}}, "run_times": {"this_calculation": ["Our DFT code, LDA DFPT Γ-point phonons, permittivity and Born charges with their ground state (8 atoms, 245 k-points, 576-point k-mesh for the field's response in a reduced basis): 5.7 min on 16 vCPUs (Intel Xeon).", "Our DFT code, LDA DFPT permittivity and Born charges with their ground state (8 atoms, 972 k-points, 3,888-point k-mesh for the field's response in a reduced basis): 9.8 min on 16 vCPUs (Intel Xeon).", "Together these used 4.1 vCPU-hours."]}}